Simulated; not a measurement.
{"formula": "Sr2ZnAs2", "space_group": "Cmc2_1", "property": "piezoelectric response", "method": {"name": "r²SCAN+rVV10, from the Berry phases and stresses of strained cells, the Born charges and the vibrations at Γ, at 0 K, with the response to a field in r²SCAN", "program": "dft", "known_error": "In our tests of r²SCAN on three crystals like wurtzite, d₃₃ was 2 to 20% from the measured one, and a soft crystal's coefficients, or those whose electrons' and atoms' parts largely cancel, can be much further off."}, "notes": ["The coefficients are the independent ones of one domain, in Voigt's notation, with x along a and y in the plane of a and b. e is for a held strain, and d for a free crystal. Both change sign in the inverted crystal."], "caution": "The crystal's structure or ground state is in some doubt; see the notes after the results.", "structure": {"cell": {"a": 4.323, "b": 16.443, "c": 7.539}, "sites": [["Sr", "4a", 0, 0.0326, 0], ["Sr", "4a", 0, 0.2065, 0.3288], ["Zn", "4a", 0, 0.4075, 0.1462], ["As", "4a", 0, 0.1659, 0.7259], ["As", "4a", 0, 0.4372, 0.7949]], "relaxed_in": "r²SCAN+rVV10", "starting_structure": "a calculated one from the Open Quantum Materials Database"}, "values": {"largest_longitudinal_e_C_per_m2": 0.92, "largest_longitudinal_d_pC_per_N": 29.6, "largest_shear_d_pC_per_N": 46.6, "size_of_hydrostatic_d_pC_per_N": 3.3, "largest_longitudinal_g_mV_m_per_N": 146, "largest_thickness_coupling_k2_percent": 8.0, "largest_shear_thickness_coupling_k2_percent": 19.2, "largest_clamped_film_e31f_C_per_m2": 1.37, "largest_harvesting_figure_GPa": 11.2, "e_C_per_m2": {"e15": -0.08, "e24": -0.47, "e31": -0.02, "e32": -0.84, "e33": 0.92}, "d_pC_per_N": {"d15": -2.2, "d24": -18.9, "d31": -0.6, "d32": -25.7, "d33": 29.6}, "elastic_constants_GPa": {"C11": 108, "C12": 32.3, "C13": 29.9, "C22": 73.6, "C23": 36.2, "C33": 63.2, "C44": 25.1, "C55": 38.4, "C66": 39.0}}, "ground_state": {"method": "r²SCAN+rVV10", "program": "dft", "energy_above_hull_meV_per_atom": 5, "magnetic_order": "none"}, "notes_on_the_results": {"notes": ["The longitudinal e is largest in size along c, at +0.92 C/m². Of that, +0.23 comes from the electrons with the atoms held, and +0.69 from the atoms' shifts.", "A plate's most nearly longitudinal thickness vibration has a coupling k² of up to 8.0%, with the plate's normal along c. Along it, the static permittivity with the cell held is 17.4, and the stiffness against stretching is 63 GPa. A shear thickness vibration's k² is up to 19.2%, with the normal along (x, y, z) = (0.00, 0.53, 0.85). Its motion is along (x, y, z) = (0.00, 0.79, −0.61), with an e of 0.79 C/m² in size and a stiffness at zero field of 17.2 GPa. The static permittivity along that normal is 17.3.", "In a film that its substrate holds in the plane, the transverse coefficient e₃₁,f, which is the charge on its faces for a stretch in the plane, is up to 1.37 C/m² in size, with the film's normal along c. With that normal, e₃₁,f is −1.37 C/m² for a stretch along (x, y, z) = (0.00, 1.00, 0.00), against −0.45 for one across that. Of the −1.37, −0.19 comes from the electrons with the atoms held, and −1.18 from the atoms' shifts. The harvesting figure e₃₁,f²/ε is up to 11.2 GPa, with the normal along c, where the film's relative permittivity is 18.9.", "In size, the largest longitudinal d is 29.6 pC/N, along c. The largest voltage coefficient g of a plate with electrodes on its faces, which is d over the free crystal's permittivity, both along its normal, is 146 mV m/N, along c. The largest shear coefficient of any cut is 46.6 pC/N in size, with the field along (x, y, z) = (0.00, 0.54, 0.84), and the shear in a plane that contains the field. The hydrostatic coefficient, which is the polarisation that an equal pressure on all sides gives, is 3.3 pC/N in size. For a field along the polar axis, in whichever sense gives the larger result, the least of the three principal strain coefficients is −25.7 pC/N.", "The remaining notes are on the crystal's structure and ground state.", "The crystal lies 5 meV per atom above another structure of this formula, one built by analogy with a form of Ba₂ZnAs₂, in space group Ibam.", "At its size, the gap in r²SCAN+rVV10 is typically 20 to 40% too narrow, by our tests, and can be under half the real one."]}, "run_times": {"this_property": ["r²SCAN+rVV10 finite-difference Γ-point phonons with their ground state (10 atoms, 80 k-points): 73 s on 16 vCPUs (AMD EPYC).", "r²SCAN DFPT permittivity and Born charges with their ground state (10 atoms, 80 k-points, 270-point k-mesh for the density and further k-points of its own for the field's response): 2.1 min on 16 vCPUs (AMD EPYC).", "r²SCAN+rVV10 single point with Berry-phase polarisation, 7 runs (10 atoms, 726 k-points): 26 to 55 s each on 16 vCPUs (AMD EPYC), summing to 4.9 min.", "Together these used 2.2 vCPU-hours."]}}